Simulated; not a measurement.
{"material": "amorphous Si₅₅B₄₀Al₅ oxide", "family": "silicate glasses and oxynitrides", "design": {"base": "Si", "second": "Al", "second_percent": 5, "third": "B", "third_percent": 40, "fourth": null, "fourth_percent": 0, "nitrogen": 0}, "nominal_atomic_percent": {"Al": 1.8, "B": 14.41, "O": 63.96, "Si": 19.82}, "method": "One cell of this glass, which learned potentials quenched from the melt and DFT then relaxed. One cell's values scatter about the glass's. Springs kept the hot anions from pairing. So fast a quench leaves more disorder than a real glass has, and the composition may really crystallise or unmix. VASP then calculated the cells in r²SCAN+rVV10 at one k-point, without spin. A cell counts as relaxed if no force is over 0.15 eV/Å. A learned potential proposes how the ions follow a strain or a field, and directions in which it slides are pinned. That can leave one cell's modulus a fifth too high. The moduli are Voigt's averages, an upper bound. Neighbours are counted within 1.32 times the cation's usual distance to its three nearest anions, and their means are over the cations. The mean bond length averages each kind of bond's median. The formation energy is from the elements' crystals and molecules, whose runs had their own cutoff and k-meshes, with no correction. The electrons' responses are plain r²SCAN's. The spectrum is of independent electrons on a finer mesh, with the empty bands raised by HSE06's shift. Tauc's line is fitted where α is 30,000 to 200,000 per cm, and no gap is given where it ends well below the cells' lowest transitions. The index is at 633 nm, from ε∞ in a finite field, with that spectrum's dispersion.", "check_against_measurements": {"summary": "Against measurements on dense films and bulk glasses of oxides and oxynitrides, this method's mean error, and its root-mean-square error in a change, were: density 1% low and 5% (45 cases); Young's modulus 18% low and 21% (29 cases); index 1% high and 3% (34 cases); dielectric constant κ 3% low and 37% (76 cases); Tauc gap 13% low and 23% (31 cases, and 1 with no value). Over amorphous materials of all sorts, they were 1% high and 2% for 50 bond lengths, and 1% high and 13% for 53 coordination numbers. No formation energy or thermal conductivity was compared.", "properties": {"density": {"bar": "met", "least_change_taken_as_resolved": "12%"}, "Young's modulus": {"bar": "missed, with an error in a change of 21% (23% among films), against a bar of 11% and 64% for predicting no change", "least_change_taken_as_resolved": "26%"}, "refractive index": {"bar": "missed, with an error in a change of 4.1% among films, against a bar of 3.5% and 19% for predicting no change", "least_change_taken_as_resolved": "7%"}, "dielectric constant κ": {"bar": "missed, with an error in a change of 37% (45% among films), against a bar of 15% and 90% for predicting no change", "least_change_taken_as_resolved": "57%"}, "Tauc gap": {"bar": "missed, with an error in a change of 23%, against a bar of 9% and 39% for predicting no change", "least_change_taken_as_resolved": "26%"}, "mean bond length": {"bar": "missed, with an error in a change of 2.7% among films, against a bar of 2% and 22% for predicting no change", "least_change_taken_as_resolved": "4%"}, "mean coordination number": {"bar": "missed, with an error in a change of 13% (15% among films), against a bar of 10% and 69% for predicting no change", "least_change_taken_as_resolved": "17%"}}}, "atoms_in_the_cell": {"Al": 2, "B": 14, "O": 62, "Si": 19}, "density_g_per_cm3": 2.121, "youngs_modulus_gpa": 51.183, "mean_coordination": 3.6, "mean_bond_length_angstrom": 1.54, "formation_energy_ev_per_atom": -2.799, "bulk_modulus_gpa": 39.335, "shear_modulus_gpa": 19.945, "failures": [], "structure_from_the_learned_potential": {"cubic_cell_side_angstrom": 11.064, "positions_angstrom": {"Al": [[2.958, 10.152, 3.869], [0.032, 4.742, 5.946]], "B": [[4.663, 1.293, 4.637], [2.941, 5.286, 6.6], [8.069, 5.359, 8.069], [10.349, 5.899, 3.543], [7.58, 0.805, 2.03], [0.161, 10.847, 10.705], [4.964, 8.335, 8.138], [4.888, 3.549, 8.401], [7.295, 3.148, 8.955], [3.7, 3.699, 5.077], [4.256, 5.987, 8.535], [1.239, 1.852, 9.993], [3.902, 1.914, 6.96], [6.739, 2.368, 0.074]], "O": [[10.838, 0.667, 5.086], [9.086, 8.347, 1.65], [7.758, 10.559, 1.781], [5.105, 7.212, 2.769], [2.028, 5.898, 2.732], [9.576, 10.01, 3.633], [3.907, 0.595, 7.106], [1.725, 4.869, 6.393], [7.269, 7.597, 10.118], [7.404, 6.003, 3.425], [7.107, 5.801, 7.197], [0.251, 10.279, 9.464], [5.629, 5.82, 0.274], [10.703, 10.124, 0.653], [6.895, 1.56, 1.127], [8.359, 3.938, 2.091], [4.058, 2.39, 5.595], [3.954, 9.187, 8.044], [9.985, 7.818, 10.417], [1.369, 3.475, 1.908], [1.669, 10.341, 7.249], [0.679, 7.877, 1.37], [10.0, 7.119, 4.081], [8.461, 1.556, 5.842], [8.009, 1.356, 3.206], [3.157, 7.313, 0.911], [3.178, 3.682, 3.854], [3.803, 2.887, 7.897], [5.649, 3.223, 0.041], [10.348, 3.823, 0.36], [3.68, 9.414, 2.483], [8.414, 7.896, 6.141], [1.3, 5.543, 0.216], [3.794, 0.664, 3.926], [7.238, 8.648, 3.46], [0.594, 1.072, 10.934], [10.578, 3.108, 6.34], [4.765, 4.815, 8.946], [1.54, 1.374, 8.759], [10.369, 0.728, 7.547], [5.303, 8.475, 0.476], [6.008, 7.171, 5.248], [10.498, 6.307, 6.506], [8.545, 5.676, 0.143], [4.815, 7.197, 9.168], [7.598, 2.408, 10.07], [1.238, 10.054, 3.797], [3.463, 9.56, 5.461], [5.815, 4.213, 2.473], [8.17, 4.056, 8.476], [3.364, 6.22, 7.573], [10.783, 4.843, 4.231], [6.137, 8.31, 7.506], [8.909, 6.256, 8.651], [10.725, 9.006, 5.714], [6.079, 2.929, 8.337], [1.573, 3.13, 10.302], [7.308, 3.53, 4.506], [3.625, 4.395, 1.309], [10.221, 5.787, 2.157], [4.0, 4.759, 5.85], [5.993, 1.247, 4.82]], "Si": [[6.989, 7.293, 6.522], [5.19, 4.433, 1.007], [3.234, 10.151, 6.9], [5.805, 7.25, 10.644], [7.481, 1.907, 4.621], [1.73, 6.676, 1.305], [8.733, 6.858, 10.127], [7.255, 4.423, 3.163], [9.969, 7.557, 5.665], [10.084, 1.6, 6.18], [9.388, 4.806, 1.206], [10.908, 10.182, 4.559], [10.408, 8.531, 0.755], [4.269, 8.174, 1.732], [6.428, 7.28, 3.692], [0.887, 3.973, 0.429], [0.655, 0.121, 8.18], [8.448, 9.396, 2.691], [2.552, 4.369, 2.535]]}}, "structure_relaxed_by_dft": {"cubic_cell_side_angstrom": 11.066, "positions_angstrom": {"Al": [[2.975, 10.157, 3.882], [0.041, 4.728, 5.96]], "B": [[4.641, 1.309, 4.655], [2.939, 5.287, 6.619], [8.087, 5.352, 8.055], [10.367, 5.896, 3.552], [7.58, 0.81, 2.036], [0.162, 10.854, 10.696], [4.964, 8.336, 8.15], [4.899, 3.565, 8.398], [7.314, 3.147, 8.918], [3.698, 3.71, 5.075], [4.259, 5.996, 8.553], [1.234, 1.862, 9.975], [3.895, 1.923, 6.978], [6.755, 2.373, 0.055]], "O": [[10.825, 0.66, 5.081], [9.085, 8.348, 1.649], [7.757, 10.562, 1.789], [5.106, 7.196, 2.764], [2.028, 5.898, 2.726], [9.584, 9.997, 3.63], [3.916, 0.603, 7.131], [1.722, 4.855, 6.43], [7.269, 7.597, 10.123], [7.405, 6.003, 3.44], [7.117, 5.795, 7.187], [0.263, 10.279, 9.454], [5.631, 5.822, 0.278], [10.701, 10.127, 0.64], [6.945, 1.581, 1.114], [8.365, 3.943, 2.105], [4.03, 2.395, 5.604], [3.961, 9.198, 8.058], [9.987, 7.821, 10.417], [1.369, 3.475, 1.891], [1.679, 10.353, 7.228], [0.674, 7.882, 1.369], [10.002, 7.115, 4.087], [8.45, 1.55, 5.855], [7.98, 1.347, 3.231], [3.154, 7.325, 0.911], [3.183, 3.696, 3.849], [3.808, 2.898, 7.912], [5.664, 3.229, 0.03], [10.343, 3.829, 0.351], [3.699, 9.415, 2.501], [8.409, 7.893, 6.136], [1.294, 5.551, 0.214], [3.781, 0.678, 3.932], [7.233, 8.646, 3.461], [0.593, 1.079, 10.92], [10.569, 3.099, 6.337], [4.785, 4.829, 8.95], [1.527, 1.382, 8.735], [10.365, 0.711, 7.539], [5.307, 8.479, 0.486], [5.994, 7.175, 5.252], [10.476, 6.287, 6.508], [8.544, 5.687, 0.157], [4.813, 7.207, 9.187], [7.6, 2.409, 10.04], [1.253, 10.043, 3.819], [3.506, 9.575, 5.467], [5.818, 4.206, 2.475], [8.208, 4.041, 8.439], [3.363, 6.223, 7.591], [10.815, 4.844, 4.242], [6.133, 8.293, 7.515], [8.904, 6.256, 8.662], [10.722, 9.004, 5.72], [6.096, 2.957, 8.298], [1.564, 3.144, 10.28], [7.303, 3.533, 4.52], [3.629, 4.394, 1.299], [10.232, 5.782, 2.164], [3.995, 4.768, 5.855], [5.971, 1.265, 4.856]], "Si": [[6.983, 7.291, 6.52], [5.195, 4.427, 1.005], [3.252, 10.162, 6.907], [5.808, 7.252, 10.657], [7.462, 1.909, 4.642], [1.727, 6.682, 1.305], [8.732, 6.861, 10.133], [7.253, 4.423, 3.172], [9.963, 7.553, 5.672], [10.073, 1.591, 6.179], [9.389, 4.806, 1.212], [10.914, 10.175, 4.56], [10.408, 8.536, 0.752], [4.272, 8.172, 1.74], [6.423, 7.278, 3.697], [0.881, 3.978, 0.413], [0.658, 0.115, 8.165], [8.444, 9.393, 2.694], [2.553, 4.366, 2.524]]}}, "run_times": ["melt and quench on the learned potential PET-MAD-S 1.6 (with VASP's single points, to correct its pressure), 6 runs (97 to 100 atoms): 3,500 to 5,204 s each on 4 vCPUs (AMD EPYC, Intel Xeon).", "r²SCAN+rVV10 relaxation in VASP, 6 runs (97 to 100 atoms): 251 to 906 s each on 16 vCPUs (AMD EPYC, Intel Xeon).", "r²SCAN response to a field in VASP, 4 runs (97 to 100 atoms): 924 to 1,768 s each on 16 vCPUs (AMD EPYC, Intel Xeon).", "r²SCAN+rVV10 force constants in VASP, 4 runs (97 to 100 atoms): 611 to 845 s each on 16 vCPUs (AMD EPYC).", "r²SCAN+rVV10 elastic constants in VASP, 5 runs (97 to 100 atoms): 792 to 1,253 s each on 16 vCPUs (AMD EPYC, Intel Xeon).", "HSE06 levels in VASP, 4 runs (97 to 100 atoms): 112 to 186 s each on 16 vCPUs (AMD EPYC, Intel Xeon).", "r²SCAN optical spectrum in VASP, 4 runs (97 to 100 atoms): 321 to 713 s each on 16 vCPUs (AMD EPYC, Intel Xeon).", "r²SCAN+rVV10 elastic constants in VASP, with no result: 872 s on 16 vCPUs (AMD EPYC).", "r²SCAN response to a field in VASP (again, by damped steps, as the Born charges had missed their sum rule) (100 atoms): 875 s on 16 vCPUs (Intel Xeon)."]}